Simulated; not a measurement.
{"formula": "ScRh2Zn", "space_group": "P4/mmm", "property": "orbital make-up of the electronic states", "method": {"name": "r²SCAN, with Löwdin's projections of the states", "program": "our DFT code", "known_error": "In our tests on 61 crystals, our DFT code and VASP agreed within 0.05 eV on a centre and 1 point on a share nine times in ten, but another choice of orbitals often changes a share by 10 to 60% of itself, and typically moves a centre by 0.1 eV, or by 0.3 for an early metal's d and 0.7 for a metal's p."}, "notes": ["Our DFT code projects the states on free atoms' orbitals, made orthogonal by Löwdin's method, and our own script averages over energy, so counts and shares are approximate.", "A shell's centre is the mean energy of the middle 80% of its filled states, over all its element's atoms, and its marks are the means around their 10% and 90% points. Its count includes its share of the bonds, so a formally empty shell has one too.", "In our tests against measurement (in arXiv:1505.05245 and arXiv:2007.11150), r²SCAN put the d states of Zn and Cd 1.6 to 3.2 eV too high.", "Energies are from the Fermi level, and states are counted down to −12 eV, or −17 for Sc 3d and Zn 3d. A shell may have gaps between its marks, so its centre is a mean and needn't be a level. Weight in a distant band can pull a mark far out, and the centre too.", "Densities of states are of both spins, and are converged to about 5%, except beside narrow peaks and in dips. Those at the Fermi level are averaged over about 0.1 eV, so beside a steep edge they take in its tail.", "The rest of the states lies in shells that aren't named, such as most elements' outer s, or in no orbital, as between the atoms. Most metals' empty p shells aren't projected on, so their neighbours' counts and shares take in part of that weight.", "The d shell of Sc is wide enough to take in part of the neighbours' states, so its weight in the filled states and at the Fermi level can be too high."], "values": {"filled_shells": {"Sc 3d": {"electrons_per_atom": 1.8, "centre_eV": -2.34, "lower_mark_eV": -4.0, "upper_mark_eV": -0.7}, "Rh 4d": {"electrons_per_atom": 8.6, "centre_eV": -2.27, "lower_mark_eV": -4.0, "upper_mark_eV": -1.0}, "Zn 3d": {"electrons_per_atom": 10.0, "centre_eV": -6.88, "lower_mark_eV": -7.1, "upper_mark_eV": -6.2}}, "states_at_the_fermi_level_per_eV_per_atom": 0.33, "mean_states_per_eV_per_atom_in_ranges_from_the_fermi_level": {"−1.5 to 0 eV": 1.03, "−0.3 to 0 eV": 0.36, "0 to 0.3 eV": 0.28, "0 to 1.5 eV": 0.3}, "shares_at_the_fermi_level_percent": {"Rh 4d": 55, "Sc 3d": 14, "Zn 3d": 1, "the rest": 30}, "states_at_the_fermi_level_per_eV_per_atom_of_its_element": {"Sc 3d": 0.19, "Rh 4d": 0.36, "Zn 3d": 0.01}}, "structure": {"cell": {"a": 3.136, "c": 6.029}, "sites": [["Sc", "1a", 0, 0, 0], ["Rh", "2h", 0.5, 0.5, 0.2648], ["Zn", "1b", 0, 0, 0.5]], "relaxed_in": "r²SCAN", "starting_structure": "a calculated one from the Open Quantum Materials Database"}, "ground_state": {"method": "r²SCAN", "program": "our DFT code", "energy_above_hull_meV_per_atom": 22, "magnetic_order": "none"}, "notes_on_the_results": {"notes": ["Within 1.5 eV of the Fermi level the density of states, per eV and atom and averaged over about 0.1 eV, is highest (1.97) at −1.15 eV. Within 1.5 eV of the Fermi level it is lowest (0.23) at +0.40 eV.", "The remaining notes are on the crystal's structure and ground state.", "The crystal lies 22 meV per atom above another structure of this formula, one from OQMD in space group P4/mmm too but with its atoms arranged differently."]}, "run_times": {"this_property": ["Our DFT code, r²SCAN single point with density of states (4 atoms, 726 k-points, 4,851-point k-mesh for the density of states): 19 s on 4 vCPUs (Intel Xeon)."]}}